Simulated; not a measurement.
{"formula": "SrAg7Al5", "space_group": "Imm2", "property": "Bader charges", "method": {"name": "r²SCAN, with Bader's analysis of the density", "program": "our DFT code", "known_error": "In our tests on over 100 crystals, our DFT code's and VASP's mean charges of an element differed by 0.01 e in the median, and by about 0.3 e at most, in perchlorates, where our DFT code's match a calculation with all the electrons."}, "notes": ["Sites are numbered by element in the order of the structure's list, and are given only where an element's atoms differ by 0.05 e or more.", "A Bader charge is not an oxidation state: in a salt it's usually smaller, and in an alloy it also counts how the atoms share the space.", "Our own script averages the atoms' charges, and gives any maximum of the density on a bond between two like atoms of a non-metal or metalloid to those atoms.", "Electrons between the atoms, as in an electride, count as an atom's unless the density has a maximum there."], "structure": {"cell": {"a": 5.398, "b": 9.384, "c": 9.273}, "sites": [["Sr", "2a", 0, 0, 0], ["Ag", "2a", 0, 0, 0.3389], ["Ag", "2a", 0, 0, 0.6512], ["Ag", "2b", 0, 0.5, 0.2763], ["Ag", "4d", 0, 0.2873, 0.5075], ["Ag", "4d", 0, 0.3464, 0.9984], ["Al", "2b", 0, 0.5, 0.7315], ["Al", "8e", 0.2485, 0.2531, 0.2541]], "relaxed_in": "r²SCAN", "starting_structure": "a calculated one from the Alexandria database"}, "values": {"mean_charges_e": {"Sr": 1.35, "Ag": -0.68, "Al": 0.68}, "charges_of_unlike_sites_e": {"Ag1": -0.66, "Ag2": -0.4, "Ag3": -0.81, "Ag4": -0.91, "Ag5": -0.55, "Al1": 0.39, "Al2": 0.76}, "mean_basin_volumes_Å3": {"Sr": 17.8, "Ag": 21.5, "Al": 13.4}}, "ground_state": {"method": "r²SCAN", "program": "our DFT code", "energy_above_hull_meV_per_atom": 5, "magnetic_order": "none"}, "run_times": {"this_property": ["Our DFT code, r²SCAN single point with Bader charges (13 atoms, 384 k-points): 20 s on 16 vCPUs (AMD EPYC)."]}}